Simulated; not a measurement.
{"formula": "Ho2Zn17", "space_group": "R-3m", "property": "plasma frequency and Fermi velocity", "method": {"name": "r²SCAN", "program": "Our DFT code and BoltzTraP2 26.3.1", "known_error": "In our tests on 28 metals, its plasma frequencies missed the measured ones by 13% in the median and were mostly too high, most of all in the magnets Fe and FeSn, at 1.7 and 2.6 times the measured."}, "notes": ["BoltzTraP2 interpolated the bands from 552 irreducible k-points. The sums over the Fermi surface are at 300 K, without spin–orbit coupling. The plasma frequency is Drude's, unscreened. All electrons are taken to have one mean free path λ, which isn't calculated. Correlations that make electrons heavier are left out.", "The remaining notes are on the crystal's structure and ground state.", "Ho is calculated as trivalent, with its 4f electrons held in the core, so their moment and levels are left out. Its PAW file is pslibrary's, regenerated with an added f projector that was set by agreement with VASP."], "structure": {"cell": {"a": 8.827, "c": 12.944}, "sites": [["Ho", "6c", 0, 0, 0.335], ["Zn", "6c", 0, 0, 0.0994], ["Zn", "9d", 0.5, 0, 0.5], ["Zn", "18f", 0.2967, 0, 0], ["Zn", "18h", 0.1622, 0.8378, 0.4862]], "relaxed_in": "r²SCAN", "starting_structure": "a measured one from the Crystallography Open Database"}, "values": {"plasma_frequency_eV": 4.33, "rms_fermi_velocity_1e5_m_per_s": 7.42, "resistivity_times_mean_free_path_1e-16_ohm_m2": 20.3, "lowest_plasma_frequency_eV": 4.28, "highest_plasma_frequency_eV": 4.44, "resistivity_times_mean_free_path_along_best_axis_1e-16_ohm_m2": 19.8, "resistivity_times_mean_free_path_along_worst_axis_1e-16_ohm_m2": 20.5}, "ground_state": {"method": "r²SCAN", "program": "our DFT code", "energy_above_hull_meV_per_atom": 0, "magnetic_order_without_4f_moments": "none"}, "notes_on_the_results": {"notes": ["The plasma frequency is 4.28 eV in the ab plane and 4.44 along c, with a root mean square of 4.33. On their own k-mesh, these sums have 0.20 states per eV and atom at the Fermi level.", "The resistivity times λ is 20.5 × 10⁻¹⁶ Ω m² in the ab plane and 19.8 along c, with a harmonic mean of 20.3."]}, "run_times": {"this_property": ["Our DFT code, r²SCAN single point with band energies, 7 runs (19 atoms, 175 k-points): from 13 s (bands at 44 k-points) to 56 s (bands at 552 k-points) on 16 vCPUs (AMD EPYC), summing to 4.0 min.", "BoltzTraP2, band interpolation and Boltzmann transport, 4 runs (19 atoms, 6 bands): from 6 s (44 irreducible k-points) to 9 s (552 irreducible k-points) on 4 vCPUs (AMD EPYC), summing to 29 s.", "Together these used 66 vCPU-minutes."]}}